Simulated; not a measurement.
{"formula": "La2YAu2", "space_group": "P4/mbm", "property": "electric field gradients and quadrupole couplings", "method": {"name": "r²SCAN", "program": "dft", "known_error": "These runs use's own PAW data, which differ from the ground state's."}, "notes": ["The gradients are for atoms at rest. Vzz is the tensor's principal value of largest size. A coupling is the size of eQVzz/h, for the isotope's tabulated quadrupole moment Q (Stone, IAEA, INDC(NDS)-0833, 2021).", "Spin–orbit coupling is left out, which can move the gradients at and beside Au. In our tests it moved some heavy elements' by next to nothing, and Bi's in Bi₂Se₃ by over half."], "caution": "Some of these results are doubtful; see the notes after them.", "structure": {"cell": {"a": 8.395, "c": 4.006}, "sites": [["La", "4g", 0.1658, 0.6658, 0], ["Y", "2b", 0, 0, 0.5], ["Au", "4h", 0.3677, 0.8677, 0.5]], "relaxed_in": "r²SCAN", "starting_structure": "a calculated one from the Alexandria database"}, "values": {"sites": {"La": {"Vzz_1e21_V_per_m2": 4.66, "asymmetry": 0.26, "isotope": "139La", "quadrupole_coupling_size_MHz": 23.2, "highest_NQR_line_MHz": 4.94}, "Y": {"Vzz_1e21_V_per_m2": 3.11, "asymmetry": 0.0}, "Au": {"Vzz_1e21_V_per_m2": 31.8, "asymmetry": 0.62, "Vzz_axis": "along c", "isotope": "197Au", "quadrupole_coupling_size_MHz": 421, "highest_NQR_line_MHz": 223}}}, "ground_state": {"method": "r²SCAN", "program": "dft", "energy_above_hull_meV_per_atom": 38, "magnetic_order": "none"}, "notes_on_the_results": {"notes": ["By Löwdin's projections in the DFT code, Au's d orbitals hold 9.56 electrons, and dxy + dx²−y² − (dxz + dyz)/2 − dz² is −0.02, with z along the axis of Vzz. These counts move charge from anions to cations, so they compare only between sites with like neighbours, and to about 0.03 electron. A positive imbalance makes Vzz more positive, but uneven p orbitals, which aren't counted, often outweigh it.", "The gradient at Au is less sure than the known error says. Those of linear gold(I) were 11 to 38% too small, and those of square-planar gold(III) up to 1.9 mm/s off, most of all where the measured one is near zero.", "At La and Y, a coarser mesh of k-points may change the gradient by up to a quarter, or by 0.04 × 10²¹ V/m² where it is small."]}, "run_times": {"this_property": ["r²SCAN single point with electric field gradients (10 atoms, 1,372 k-points): 79 s on 4 vCPUs (Intel Xeon).", "r²SCAN single point with electric field gradients on a coarser k-mesh as a check (10 atoms, 640 k-points): 78 s on 4 vCPUs (Intel Xeon).", "r²SCAN single point (10 atoms, 300 k-points): 26 s on 4 vCPUs (AMD EPYC).", "Together these used 12 vCPU-minutes."]}}